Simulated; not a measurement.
{"film": "amorphous In–Ga oxide (In:Ga = 1:2)", "defect": "one H in an oxygen vacancy", "series": "Single H atoms in oxygen vacancies in amorphous In–Ga oxide (In:Ga = 1:2), from site to site", "method": "Plane-wave PAW DFT in our DFT code, at the one k-point (¼, ¼, ¼) and at the film's own fixed lattice. r²SCAN found the structures, with the middle of a smooth cutoff at 330 eV in the searches and then at 540 eV. HSE06, DD-PBE0 and HISS are single points at those structures, at 510 eV. DD-PBE0 has 1/ε∞ = 0.284 of exact exchange, by the film's calculated ε∞, and HISS is a double range-separated hybrid. An even number of electrons was relaxed without spin, and then tested for a lower magnetic state in r²SCAN, but in the hybrids only at saddles with a narrow gap. \"HSE06, relaxed\" is no single point, but has each structure converged again in HSE06. At each charge DFT relaxed starting structures about the site, and for a full shell that stayed there a learned potential proposed more. The lowest form at the site was taken, which needn't be the lowest in the cell. Where hops were searched, it then settled, step by step, into any lower minimum that it reaches with its electrons kept, either over less than 0.2 eV or, if that minimum is no hop away, by a way no higher than its lowest hop. Values are for the settled form unless they say otherwise. Only forms with the H on metal were searched, and a hydroxyl beside trapped electrons may lie lower. Further electrons count as the defect's if a metal within 4.2 Å of the H has a good share of them, so their trap may be a new bond beside it. Some starts at −1 moved metals or an O by 1 to 3 Å to make room for one, and how fast such a form arises is unknown. The learned potential followed up only the first round of those starts, and only where that gave a new or lower form. A formation energy has the Fermi level at the conduction edge, counts O from ½O₂ and H from ½H₂ at rest, and has Kumagai and Oba's correction for a charge's images. A level (q/q′) is the Fermi level at which those charges tie. Levels are counted from the same method's conduction edge in the perfect cell, with its atoms at rest, so a negative one is in the gap and a positive one in the band. That edge is at Γ, from a 2×2×2 mesh. Electrons that spread over more than a quarter of the atoms are the band's, and give no value. Atoms' shares and charges, lengths and harmonic wavenumbers are r²SCAN's. A free energy adds the ideal gas and three modes for each atom that comes or goes, and no other change in the film's vibrations or edges. To see whether the glass itself had relaxed, each full shell's form was undone, with any missing O put back in the best of up to 25 holes. A form one hop away wasn't, and may include such a gain. It's the end of one of the lowest few hops, and others may end lower. In, Ga and Zn count as bonded to O within 2.65, 2.35 and 2.5 Å, and to H within 2.45, 2.2 and 2.25. A bond to O is broken or made if it passes that by 0.15 Å on both sides. Coordinates are in Å from the O, the vacant site, the H or the middle of two H.", "film's_making": "The film is modelled by 8 cubic, periodic and stoichiometric cells of 180 atoms, with no surface and no hydrogen of their own. A learned potential cooled each from a melt, at 10 K/ps from 1,900 to 700 K, at no pressure. r²SCAN relaxed the cells to zero pressure, though a cube keeps a shear stress of about 1 GPa, and aged them: it put a vacancy (neutral, and +2) or a proton at each O, or a hydride beside each metal atom, relaxed, undid that and relaxed again, and kept any form that was over 0.04 eV lower with no O–O or metal–metal bond. A wider search can still find lower ones. A sputtered or ALD film isn't made so, and its structure may differ.", "known_errors": "At 34 sites r²SCAN's search was repeated with twice the effort and another seed. Of their 60 forms, 49 kept their energy within 0.05 eV. Seven came out lower, by up to 0.4 eV (about 30% of r²SCAN's gap), and four higher, by up to 0.75. Forms in five compositions were relaxed again in cells eight times as large, in r²SCAN at the lower cutoff and with no new search. Some bare vacancies then gave their electrons to the band, and fell by 0.4 to 1.5 eV (30% of r²SCAN's gap or more), so the small cell can hold forms that a film wouldn't. They were all three neutral ones whose filled level lay within 0.3 eV of the conduction edge, three of 13 from there to 0.7, and seven of nine at +1 within 0.6, but none of 13 deeper forms. With electrons kept at the defect, 39 levels moved by 0.05 eV (root mean square; 4% of that gap), and 81 formation energies by 0.06, but 20 others, in which more than five atoms move over 0.5 Å, by 0.18 (15%). At the same structures, 16 r²SCAN levels differed in VASP by 0.04 eV, and 40 formation energies by 0.07 (root mean squares; 3 and 5% of the gap). From each method's conduction edge, 29 levels lay on average 0.57 eV higher in r²SCAN than in the RPA with G₀W₀'s edge, and 0.40 higher in HSE06 (19 and 14% of G₀W₀'s gap). DD-PBE0's and HISS's differed from the RPA's by 2 and 5% of it (root mean squares), though their gaps are 17% wider. Those tests were made before starts that rearrange the film were added at −1. With about twice the starts, that form's energy then stayed within 0.05 eV at 11 of 16 sites, fell at two, by up to 0.7 eV (about half of r²SCAN's gap), and rose at three, by up to 0.5. In cells eight times as large, 20 forms with two electrons trapped beside one H were relaxed again too. Five of the nine whose filled level lay over r²SCAN's conduction edge or within 0.3 eV of it gave them to the band, but none of 11 deeper ones. With their electrons kept, their levels moved by 0.05 eV (root mean square; 3% of r²SCAN's gap). ", "lab_check": "We found no measured thermodynamic level or formation energy of this defect in an amorphous film, so those and their trends with composition are unchecked. In crystalline ZnO, r²SCAN makes H on an O site a shallow donor, as is observed. Five of hydrogen's harmonic wavenumbers in crystalline ZnO and In₂O₃ were 5.3% from measured ones in r²SCAN (root mean square, with the stretches' anharmonicity taken out), which just misses our bar of 5%. This defect's two were 8% low and 5% high. HSE06's gap of amorphous InGaZnO₄ is 21% under measured ones, and DD-PBE0's and HISS's are 8 to 9% over.", "cell": {"atoms": "In24 Ga48 O108", "side_Å": 13.1, "film's_density_g/cm³": 5.82}, "site": "cell 2, site 164 (In2Ga), an O that was chosen at random, apart from its cell's others", "that_O_in_the_perfect_film": {"its_metals_(and_how_many_O_each_has)": "Ga at 1.84 Å (4 O), In at 2.11 Å (5 O), In at 2.19 Å (6 O)", "Bader_charge_e": -1.29, "electron's_potential_energy_over_the_mean_at_O_eV": -0.01, "atoms_within_3.5_Å_xyz": "O 0.00 0.00 0.00; Ga 1.58 -0.53 0.77; In -1.69 -1.24 0.30; In -0.82 2.04 0.06; O -2.58 0.67 -0.11; O 1.04 -0.58 2.53; O 1.80 -0.07 -2.22; Ga 0.18 0.64 -2.89; O 2.21 -2.10 -0.09; O 2.99 0.59 0.47; O -0.25 2.31 -2.10; O -1.47 -0.11 -2.81; O -2.13 -0.44 2.42; O 1.13 3.12 0.07; Ga 1.99 -1.95 -1.92; O -1.67 2.08 2.15"}, "cell's_gap_eV": {"r²SCAN": 1.99, "HSE06": 3.05, "DD-PBE0": 4.08, "HISS": 4.0, "HSE06, relaxed": 3.09}, "calculated_static_permittivity_in_the_correction": 12.8, "charges": [{"charge": "+1", "starting_structures": "29", "hydrogen_is": "H on metal", "hydrogen": [{"nearest_O_Å": 2.609, "its_metals": "Ga at 1.66 Å (3 O), In at 1.97 Å (5 O)", "Bader_charge_e": -0.47}], "from_the_chosen_site_Å": 0.48, "film's_change": {"furthest_move": "In by 0.98 Å", "move_over_0.5_Å": "1 In and 1 O", "bonds_broken": "2 In–O", "bonds_made": "1 In–O"}, "atoms_within_3.5_Å_xyz": "H 0.00 0.00 0.00; Ga 1.42 -0.21 0.82; In -1.48 -1.21 -0.47; O -2.45 0.90 -0.02; O 0.84 -0.12 2.55; O 1.53 0.31 -2.19; O 2.17 -1.69 -0.07; In -1.15 2.68 0.10; O -0.10 -2.09 -2.04; O 2.72 1.02 0.49; Ga 1.70 -1.58 -1.88; Ga -0.04 1.08 -2.90; O -1.63 0.21 -2.70; O -1.73 -2.30 1.30; O -0.50 2.69 -2.05", "H's_wavenumbers_cm⁻¹": [1627, 808, 727], "formation_energy_eV": {"r²SCAN": 3.64, "HSE06": 3.77, "DD-PBE0": 4.28, "HISS": 4.55, "HSE06, relaxed": 3.8}, "of_which_the_images'_correction_in_r²SCAN_eV": 0.11, "to_add_for_a_free_energy_eV": {"for its O, against 0.2 bar of O₂": {"100 °C": -0.39}, "for its H, against 0.05 bar of H₂": {"100 °C": 0.31}, "note": "Those two gases can't be in equilibrium together. In H₂, water sets a far lower potential for O, which wasn't calculated."}}, {"charge": "0", "starting_structures": "10, of which 2 trapped their charge elsewhere in the film and 2 gave electrons to the conduction band", "hydrogen_is": "H on metal", "hydrogen": [{"nearest_O_Å": 2.642, "its_metals": "Ga at 1.63 Å (3 O), In at 2.06 Å (5 O)", "Bader_charge_e": -0.47}], "trapped_electrons": {"of_the_highest_filled_level": "In with 3 O has 41% (and gains 0.56 e)"}, "from_the_chosen_site_Å": 0.57, "film's_change": {"furthest_move": "In by 0.69 Å", "move_over_0.5_Å": "1 In", "bonds_broken": "1 In–O"}, "trapped_electrons'_Kohn–Sham_level_eV": {"r²SCAN": -0.42, "HSE06": -0.97, "DD-PBE0": -1.89, "HISS": -1.54, "HSE06, relaxed": -1.01}, "formation_energy_eV": {"r²SCAN": 4.18, "HSE06": 4.06, "DD-PBE0": 4.11, "HISS": 4.38, "HSE06, relaxed": 4.06}}, {"charge": "−1", "starting_structures": "84, of which 12 gave electrons to the conduction band, 8 trapped their charge elsewhere in the film and 1 went to another place or bonding", "hydrogen_is": "H on metal", "hydrogen": [{"nearest_O_Å": 2.498, "its_metals": "In at 1.73 Å (4 O)", "Bader_charge_e": -0.38}], "trapped_electrons": {"of_the_highest_filled_level": "In with 3 O has 22% (and gains 0.73 e), Ga with 3 O has 16% (and gains 0.49 e)", "closest_of_those_metals": "In–Ga at 2.67 Å, against 3.59 in the perfect film"}, "from_the_chosen_site_Å": 1.49, "film's_change": {"furthest_move": "O by 1.79 Å", "move_over_0.5_Å": "1 O and 1 In", "bonds_broken": "2 In–O", "bonds_made": "1 In–O"}, "atoms_within_3.5_Å_xyz": "H 0.00 0.00 0.00; In -1.51 -0.01 0.83; O 2.35 -0.71 0.47; Ga 2.05 -0.58 -1.37; Ga 1.84 0.79 1.65; O 0.38 1.93 1.96; O 1.84 1.31 -1.62; O 0.68 -1.19 -2.44; O -1.39 1.24 -2.31; O 0.55 -2.83 1.07; O -2.30 2.00 0.50; Ga 0.27 1.99 -2.38; O -1.76 -1.77 1.92; O -3.15 -0.28 -0.57", "H's_wavenumbers_cm⁻¹": [1805, 542, 522], "trapped_electrons'_Kohn–Sham_level_eV": {"r²SCAN": -1.36, "HSE06": -2.06, "DD-PBE0": -3.0, "HISS": -2.7, "HSE06, relaxed": -1.98}, "formation_energy_eV": {"r²SCAN": 4.07, "HSE06": 3.65, "DD-PBE0": 3.26, "HISS": 3.59, "HSE06, relaxed": 3.6}, "of_which_the_images'_correction_in_r²SCAN_eV": 0.11, "to_add_for_a_free_energy_eV": {"for its O, against 0.2 bar of O₂": {"100 °C": -0.39}, "for its H, against 0.05 bar of H₂": {"100 °C": 0.29}, "note": "Those two gases can't be in equilibrium together. In H₂, water sets a far lower potential for O, which wasn't calculated."}}], "level_(+1/−1)_from_the_conduction_edge_eV": {"r²SCAN": 0.21, "HSE06": -0.06, "DD-PBE0": -0.51, "HISS": -0.48, "HSE06, relaxed": -0.1}, "stable_charge_at_the_conduction_edge,_before_any_hop": {"r²SCAN": "+1", "HSE06": "−1", "DD-PBE0": "−1", "HISS": "−1", "HSE06, relaxed": "−1"}, "those_methods_agree_on_it": false, "formation_energy_of_this_site's_vacancy_with_no_H,_before_any_settling_elsewhere,_by_charge_eV": {"+2": {"r²SCAN": 4.76, "HSE06": 4.98, "DD-PBE0": 5.91, "HISS": 6.09, "HSE06, relaxed": 5.04}, "0": {"r²SCAN": 3.7, "HSE06": 3.52, "DD-PBE0": 3.61, "HISS": 4.0, "HSE06, relaxed": 3.51}}, "energy_of_filling_it_from_H₂,_for_each_H,_with_electrons_at_the_conduction_edge_eV": {"from charge 0 to +1": {"r²SCAN": -0.06, "HSE06": 0.25, "DD-PBE0": 0.67, "HISS": 0.55, "HSE06, relaxed": 0.29}, "from charge +2 to +1": {"r²SCAN": -1.12, "HSE06": -1.21, "DD-PBE0": -1.62, "HISS": -1.54, "HSE06, relaxed": -1.23}}, "notes": ["At charge 0, in r²SCAN, the highest filled level lies over the conduction edge or within 0.6 eV of it, so in a larger cell the band may take its electrons."], "note_on_the_runs": "A run of rough relaxations has up to four, with the time of all and the steps of the longest.", "run_times": ["rough r²SCAN relaxations of a search, in our DFT code, 44 runs (180 atoms): 145 to 2,179 s each on 4 vCPUs (AMD EPYC, Intel Xeon).", "relaxations with a learned potential, and not DFT, 3 runs (180 atoms): 6 to 8 s each on one shared H100.", "r²SCAN relaxation and single point, in our DFT code, 5 runs (180 atoms): 189 to 824 s each on 8 vCPUs (AMD EPYC, Intel Xeon).", "single points in HSE06, DD-PBE0, HISS, with the search for lower states, in our DFT code, 4 runs (180 atoms): 41 to 96 s each on one H100.", "HSE06 relaxation and single point, in our DFT code, 4 runs (180 atoms): 24 to 53 s each on one H100.", "r²SCAN force constants by finite differences, in our DFT code, 3 runs (180 atoms): 179 to 666 s each on 8 vCPUs (AMD EPYC, Intel Xeon).", "the molecule O₂ in each method, in our DFT code (2 atoms): 44 s on one H200.", "the molecule H₂ in each method, in our DFT code (2 atoms): 43 s on one H200.", "rough r²SCAN relaxations of a search, in our DFT code (180 atoms): 43 s on 8 vCPUs (AMD EPYC).", "single points in r²SCAN, HSE06, DD-PBE0, HISS, with the search for lower states, in our DFT code (180 atoms): 136 s on one H100.", "single points in HSE06, with the search for lower states, in our DFT code (180 atoms): 40 s on one H100."]}